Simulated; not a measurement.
{"formula": "Ca2SnO4", "space_group": "Imma", "property": "relaxed structure and formation energy", "method": {"name": "r²SCAN", "program": "dft", "known_error": "On oxides and halides in our tests, it missed measured formation enthalpies by 0.07 eV per atom and volumes by 1% on average. Its competing phases and elements may have used one too. Put on one zero, their energies agreed within 0.13 meV per atom in nine of ten, but about one magnetic run in fifty ended in another state."}, "notes": ["A learned potential took the relaxation's first steps, and DFT finished it. No distortion of lower symmetry was looked for, except any that an order of spins or orbitals brings, so the crystal may be unstable against one.", "The values with spin–orbit coupling rest on a further run, with no atom moved. All the others leave it out.", "The hull is built from a list of measured and predicted phases of these elements, in the same method. Most of those were relaxed by a learned potential and then loosely by DFT, which in a few left the potential's cell as it was.", "A label such as Ca1 counts that element's sites, in the structure's order.", "The formation energy is relative to fcc Ca, grey Sn and O₂ molecules.", "The gap in r²SCAN is typically 20 to 30% too narrow, by our tests."], "structure": {"cell": {"a": 6.474, "b": 6.645, "c": 9.523}, "sites": [["Ca", "4a", 0, 0, 0], ["Ca", "4e", 0, 0.25, 0.6114], ["Sn", "4c", 0.25, 0.25, 0.25], ["O", "8h", 0, 0.0373, 0.2486], ["O", "8i", 0.24, 0.25, 0.0364]], "relaxed_in": "r²SCAN", "before_relaxation": {"source": "a guess, made by putting other elements into another crystal's structure, and relaxing or resizing it with learned potentials", "space_group": "Imma", "cell": {"a": 6.507, "b": 6.673, "c": 9.436}, "sites": [["Ca", "4a", 0, 0, 0], ["Ca", "4e", 0, 0.25, 0.6113], ["Sn", "4c", 0.25, 0.25, 0.25], ["O", "8h", 0, 0.0386, 0.2501], ["O", "8i", 0.2381, 0.25, 0.0347]]}}, "values": {"formation_energy_eV_per_atom": -2.654, "energy_above_hull_meV_per_atom": 77, "cohesive_energy_eV_per_atom": 5.34, "band_gap_eV": 2.7, "gap_is_direct": false, "least_direct_gap_eV": 3.17, "density_g_per_cm3": 4.26, "volume_Å3_per_atom": 14.63, "magnetic_order": "none", "formation_energy_with_spin_orbit_eV_per_atom": -2.651, "band_gap_with_spin_orbit_eV": 2.7, "least_direct_gap_with_spin_orbit_eV": 3.16, "dimensions_of_bonding": 3, "is_polar": false, "nearest_neighbours_Å": {"Sn–O": 2.04, "Ca–O": 2.19}, "neighbours": {"Ca1": "6 O (4 at 2.30 and 2 at 2.38 Å) [CaO₆ octahedron, angles 77 to 103°]", "Ca2": "4 O (2 at 2.19 and 2 at 2.33 Å) [CaO₄ tetrahedron, angles 100 to 112°]", "Sn": "6 O (2 at 2.04 and 4 at 2.15 Å) [SnO₆ octahedron, angles 82 to 98°]", "O1": "2 Sn at 2.15 Å and 2 Ca at 2.33 and 2.38 Å", "O2": "1 Sn at 2.04 Å and 3 Ca (1 at 2.19 and 2 at 2.30 Å)"}, "shortest_distances_of_other_pairs_Å": {"Sn–Sn": 3.24, "Ca–Ca": 3.32, "Ca–Sn": 3.32}, "lowest_mixture_of_other_formulas": [{"formula": "CaSnO3", "space_group": "Pnma", "share_of_atoms": 0.714, "formation_energy_eV_per_atom": -2.5, "structure_is_from": "the Materials Project"}, {"formula": "CaO", "space_group": "Fm-3m", "share_of_atoms": 0.286, "formation_energy_eV_per_atom": -3.219, "structure_is_from": "the Materials Project"}], "energy_above_that_mixture_meV_per_atom": 51}, "measured": ["Measured on Ca2SnO4 (Pbam): band gap 5.05 eV.", "Measured on Ca2SnO4 (Pbam): volume 13.02 Å³/atom (diffraction)."], "notes_on_the_results": {"notes": ["Through its 6 O, Ca1 shares edges with 2 Ca and 4 Sn, and corners with 6 Ca (Ca–O–Ca 115 to 119°). Through its 4 O, Ca2 shares corners with 6 Ca (Ca–O–Ca 115 to 119°) and 6 Sn. Through its 6 O, Sn shares edges with 4 Ca and 2 Sn, and corners with 6 Ca.", "The crystal lies 77 meV per atom above another structure of this formula, a measured one (COD 1529022) in space group Pbam. That structure has a formation energy of −2.732 eV per atom and 13.0 Å³ per atom, and is listed with 14 atoms in its primitive cell. On its own mesh of k-points, that structure's gap is 3.5 eV in r²SCAN.", "The relaxed crystal is itself among the listed phases, one built by analogy with a form of Mg₂SnO₄.", "No moments survive from a start with parallel spins.", "The band gap is indirect, from the zone-boundary point k = (0, 0, 1) to Γ. The least direct gap lies at Γ. Here k is in the reciprocal axes of the conventional cell."]}, "run_times": {"relaxation_and_ground_state": ["The learned potential PET-MAD, first guess at the structure, which DFT may not use (14 atoms): 13 s on 4 vCPUs (Intel Xeon).", "r²SCAN single point, 3 runs (14 atoms): from 7 s (3×3×3 k-mesh) to 20 s (48 k-points, spin-polarised) on 4 vCPUs, summing to 42 s.", "r²SCAN relaxation (14 atoms, 48 k-points, 5 steps): 11 s on 4 vCPUs (AMD EPYC).", "r²SCAN single point with band energies (14 atoms, 48 k-points, bands at 76 k-points): 7 s on 16 vCPUs (AMD EPYC).", "r²SCAN single point with band energies, 2 runs (14 atoms, 48 k-points): 8 s (bands at 15 k-points) and 9 s (bands at 10 k-points) on 4 vCPUs (AMD EPYC).", "r²SCAN+SOC single point with band energies (14 atoms, 3×3×3 k-mesh, bands at 11 k-points): 9 s on 16 vCPUs (AMD EPYC).", "Together these used 9.8 vCPU-minutes."]}}